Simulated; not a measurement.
{"material": "amorphous SiO₂/largely crystalline HfO₂ with an oxide layer of 75% Ti and 25% Li", "family": "dipole layers between amorphous silica and largely crystalline hafnia", "design": {"dopant": "Li", "codopant": "Ti", "share": 75}, "added_cations_1e14_per_cm2": {"Li": 1.81, "Ti": 5.44}, "method": "Learned potentials made this structure. NEP89 quenched the two films, and PET-MAD relaxed them, and then, with every mass set to 25 u, melted the middle of the stack at 5000 K, held it at 3200 K for 4.5 ps, cooled it to 1400 K in 9 ps and then to 100 K, and relaxed it. r²SCAN at 500 eV (PAW, Γ point, dipole correction) then relaxed it for up to 12 steps, towards 0.12 eV/Å. Atoms tagged 0 stayed where the potentials put them, and those tagged 2 moved as one body. The undoped stacks' and crystalline oxides' values were calculated beforehand in the DFT code, with the same PAW files. A threshold shift is the vacuum step of a blank, which is the same stack with a layer of HfO₂, less this stack's.", "check_against_measurements": "This method missed its check: for six elements, differences between mean shifts were 0.32 V off, where 0.25 was allowed and predicting no change gives 0.44. That supports a large change's direction, and not its size. The other quantities are unchecked. No measured shift was compared for Li. Measured with Ti alone, in other stacks: about +0.25 V for 1 nm of its oxide (Maeng et al., Applied Physics Letters 96, 082905, 2010).", "limits": "There is no silicon channel, gate metal or fixed charge, and the layer was put at the interface by hand. The potentials have no explicit long-range electrostatics. PET-MAD's energies favour large dipoles more than r²SCAN's do, so it probably exaggerates differences between layers. The slab's free faces can set its gap. The melt's height is fixed by an assumed volume for each oxide, which the added thickness mostly repeats.", "note": "This is one small glass. Its step scatters from glass to glass by 0.6 to 1.2 V, depending on the layer, so only the mean of many is a prediction. A state's shares are as the DFT code divides it among the atoms, and another division would give other shares.", "zero_of_the_shifts": "The blank only adds HfO₂ to HfO₂, which should shift nothing, yet its vacuum step lies 0.26 ± 0.05 V from that of the stack with no layer, for an unknown cause. So the zero of these shifts is unsure by about that much, and those from the blank were mostly more negative than the measured ones.", "threshold_shift_of_all_cells_V": {"mean": -0.454, "standard_error": 0.077, "cells": 128, "mean_from_the_stack_with_no_layer": -0.189}, "r2SCAN": {"vacuum_step_hafnia_less_silica_eV": -2.257, "slab_gap_eV": 1.138, "highest_filled_state_shares": {"O": 0.93, "Si": 0.05, "Hf": 0.0, "Ti": 0.0, "Li": 0.02}, "lowest_empty_state_shares": {"O": 0.21, "Si": 0.0, "Hf": 0.03, "Ti": 0.76, "Li": 0.0}, "threshold_shift_V": 0.329, "largest_force_left_eV_per_angstrom": 0.106, "dopants": {"Li": {"effective_coordination_number": 2.23, "oxygen_bond_angstrom": 1.872, "share_of_its_oxygens_on_Si": 1.0, "share_of_its_oxygens_on_Hf": 0.2}, "Ti": {"effective_coordination_number": 4.25, "oxygen_bond_angstrom": 1.87, "share_of_its_oxygens_on_Si": 0.23, "share_of_its_oxygens_on_Hf": 0.64}}, "Si_O_Si_bridges": 42, "oxygens_on_one_Si": 12, "O_O_bonds": 0}, "structure_from_the_learned_potentials": {"cell_angstrom": [10.5, 10.5, 28.0], "elements": "O O O O Si O O Si Si Si O O Si O O O O Si Si O O O O O Si Si O Si O O O O O Si Si Si O Si Si Si Si O O O O O O Si O O O O O O O O O O Si Si Si O O Si O O Si O O O Si O O O O O Hf O O Hf O O O O Hf O O O O O O O Hf O Hf O Hf O O Hf O O Hf Hf Hf Hf O Hf Hf O O Hf O O Hf O O O O O O Hf Hf O Hf O O O O O Hf Hf Hf O O Hf O Hf O O Hf O O O Ti O Li O Li O O O O Ti O O O Ti Ti O O O Ti O Ti", "tags": "101101000001100010010001011001010111111110001101100101011110111010010001211112222122122111112211122211121112211212122121211121121212222212211222111111111111111111111", "positions_angstrom": [[1.541, 6.086, 10.612], [8.428, 9.501, 7.295], [1.186, 2.495, 9.452], [8.942, 6.37, 13.974], [6.46, 1.243, 5.818], [8.663, 8.006, 11.986], [7.334, 5.438, 5.535], [0.918, 10.482, 6.332], [5.293, 10.36, 8.063], [8.407, 6.592, 5.994], [3.147, 2.494, 5.901], [6.741, 6.411, 11.176], [8.132, 7.174, 10.665], [2.041, 4.934, 5.871], [6.105, 4.55, 7.785], [6.341, 0.931, 7.411], [5.079, 10.239, 9.699], [0.314, 2.493, 8.145], [7.405, 8.448, 7.99], [1.812, 10.12, 9.95], [0.814, 1.424, 7.055], [8.409, 8.034, 5.163], [5.873, 8.886, 7.602], [4.734, 5.246, 9.962], [0.693, 5.272, 6.739], [4.88, 10.43, 11.322], [7.411, 1.088, 9.914], [3.574, 0.929, 5.946], [9.287, 2.164, 8.538], [5.389, 2.803, 9.629], [3.861, 0.274, 7.422], [3.38, 0.212, 11.788], [2.281, 0.068, 5.434], [0.592, 9.544, 9.094], [2.309, 6.853, 11.825], [8.576, 7.884, 13.62], [5.248, 4.722, 12.576], [0.429, 6.507, 9.478], [9.004, 1.192, 9.755], [5.077, 4.034, 14.02], [1.945, 10.002, 11.575], [7.872, 6.982, 7.486], [10.147, 10.115, 5.384], [5.003, 0.852, 5.148], [5.325, 9.202, 12.332], [0.302, 8.078, 9.603], [0.218, 3.897, 7.404], [6.452, 2.16, 10.665], [0.886, 0.318, 12.392], [9.927, 5.966, 5.968], [1.153, 6.205, 7.967], [3.951, 6.756, 11.808], [7.592, 0.254, 5.158], [1.844, 8.419, 15.155], [3.555, 4.084, 7.912], [7.407, 3.224, 11.462], [1.74, 6.178, 13.22], [9.828, 4.014, 12.514], [8.814, 2.818, 12.196], [6.264, 4.364, 6.153], [5.23, 5.817, 11.377], [9.738, 10.307, 9.516], [9.344, 6.186, 10.029], [4.898, 4.13, 8.825], [9.543, 1.797, 11.178], [6.743, 2.852, 5.704], [3.355, 4.049, 6.286], [8.56, 1.974, 13.593], [0.94, 9.397, 7.536], [4.732, 4.597, 5.598], [8.635, 9.6, 5.685], [7.616, 8.294, 9.595], [4.677, 9.561, 21.036], [3.362, 7.882, 19.157], [8.526, 7.745, 19.269], [6.011, 4.249, 19.088], [9.685, 4.277, 17.395], [7.446, 0.814, 22.796], [2.148, 9.559, 20.83], [0.906, 2.561, 22.418], [7.445, 7.817, 22.808], [1.661, 4.218, 14.849], [7.445, 4.31, 22.802], [5.002, 4.315, 22.845], [2.108, 9.711, 18.726], [5.002, 7.809, 22.847], [4.681, 2.563, 21.031], [6.072, 7.819, 18.889], [8.539, 0.798, 19.194], [8.543, 4.171, 19.136], [0.799, 4.632, 18.577], [5.667, 5.9, 17.299], [6.151, 2.562, 22.425], [9.924, 9.56, 21.039], [10.391, 5.077, 14.079], [3.357, 4.332, 19.137], [7.075, 2.486, 18.727], [5.004, 0.813, 22.847], [7.397, 6.07, 20.847], [6.149, 9.561, 22.428], [6.576, 3.738, 14.594], [0.893, 7.89, 18.225], [9.932, 0.843, 17.682], [0.9, 6.062, 22.421], [2.032, 2.604, 18.688], [2.628, 6.312, 15.113], [7.031, 0.978, 15.589], [3.563, 7.811, 21.316], [6.145, 6.062, 22.428], [1.008, 10.088, 16.84], [0.532, 2.51, 17.281], [8.81, 7.813, 21.329], [3.106, 6.282, 17.125], [7.395, 9.563, 20.843], [7.282, 6.058, 18.72], [4.68, 6.063, 21.028], [10.258, 4.315, 22.849], [8.465, 2.455, 17.164], [2.199, 7.814, 22.794], [3.233, 0.926, 19.142], [9.926, 6.065, 21.035], [1.924, 6.25, 18.752], [0.015, 8.279, 16.272], [3.532, 9.588, 17.192], [3.566, 4.312, 21.313], [6.178, 0.604, 18.39], [8.63, 5.959, 17.263], [2.152, 2.564, 20.83], [5.718, 2.762, 17.145], [2.199, 4.308, 22.787], [7.463, 9.358, 18.636], [3.568, 0.812, 21.313], [8.814, 4.313, 21.328], [10.259, 0.813, 22.848], [9.928, 2.565, 21.035], [0.904, 9.559, 22.42], [4.355, 7.627, 15.062], [8.816, 0.812, 21.325], [2.199, 0.809, 22.784], [9.018, 9.51, 17.239], [4.698, 7.741, 17.437], [2.15, 6.068, 20.834], [10.257, 7.81, 22.852], [7.401, 2.567, 20.841], [5.396, 8.845, 14.12], [1.999, 8.418, 11.954], [9.975, 0.03, 13.421], [7.085, 8.277, 14.162], [1.014, 1.944, 11.133], [9.618, 8.832, 14.462], [3.213, 3.021, 17.026], [2.129, 1.172, 15.094], [4.188, 2.67, 14.017], [2.802, 2.867, 15.213], [0.753, 0.753, 19.129], [5.685, 1.269, 11.764], [6.167, 9.157, 16.776], [5.675, 0.443, 16.56], [2.672, 10.009, 15.567], [4.543, 10.341, 14.974], [9.343, 3.901, 15.35], [0.591, 6.32, 15.827], [7.852, 2.641, 15.157], [4.18, 4.894, 15.09], [4.762, 4.259, 17.695]]}, "structure_after_r2SCAN": {"cell_angstrom": [10.5, 10.5, 28.0], "elements": "O O O O Si O O Si Si Si O O Si O O O O Si Si O O O O O Si Si O Si O O O O O Si Si Si O Si Si Si Si O O O O O O Si O O O O O O O O O O Si Si Si O O Si O O Si O O O Si O O O O O Hf O O Hf O O O O Hf O O O O O O O Hf O Hf O Hf O O Hf O O Hf Hf Hf Hf O Hf Hf O O Hf O O Hf O O O O O O Hf Hf O Hf O O O O O Hf Hf Hf O O Hf O Hf O O Hf O O O Ti O Li O Li O O O O Ti O O O Ti Ti O O O Ti O Ti", "tags": "101101000001100010010001011001010111111110001101100101011110111010010001211112222122122111112211122211121112211212122121211121121212222212211222111111111111111111111", "positions_angstrom": [[1.654, 6.086, 10.552], [8.428, 9.501, 7.295], [1.2, 2.514, 9.436], [9.261, 6.379, 13.842], [6.46, 1.243, 5.818], [8.817, 8.029, 11.889], [7.334, 5.438, 5.535], [0.918, 10.482, 6.332], [5.293, 10.36, 8.063], [8.407, 6.592, 5.994], [3.147, 2.494, 5.901], [6.857, 6.414, 11.141], [8.227, 7.188, 10.606], [2.041, 4.934, 5.871], [6.105, 4.55, 7.785], [6.341, 0.931, 7.411], [5.111, 10.25, 9.691], [0.314, 2.493, 8.145], [7.405, 8.448, 7.99], [1.886, 10.152, 9.932], [0.814, 1.424, 7.055], [8.409, 8.034, 5.163], [5.873, 8.886, 7.602], [4.78, 5.309, 9.901], [0.693, 5.272, 6.739], [5.012, 10.418, 11.312], [7.434, 1.061, 9.881], [3.574, 0.929, 5.946], [9.287, 2.164, 8.538], [5.407, 2.827, 9.657], [3.861, 0.274, 7.422], [3.52, 0.1, 11.843], [2.281, 0.068, 5.434], [0.656, 9.547, 9.1], [2.443, 6.876, 11.728], [8.834, 7.881, 13.51], [5.352, 4.702, 12.437], [0.497, 6.517, 9.464], [9.026, 1.143, 9.71], [5.343, 4.042, 13.896], [2.05, 10.002, 11.548], [7.872, 6.982, 7.486], [10.147, 10.115, 5.384], [5.003, 0.852, 5.148], [5.597, 9.193, 12.246], [0.4, 8.085, 9.638], [0.218, 3.897, 7.404], [6.515, 2.165, 10.63], [1.025, 0.354, 12.373], [9.927, 5.966, 5.968], [1.153, 6.205, 7.967], [4.085, 6.816, 11.757], [7.592, 0.254, 5.158], [2.1, 8.341, 14.99], [3.555, 4.084, 7.912], [7.517, 3.223, 11.39], [1.919, 6.16, 13.113], [9.996, 3.994, 12.343], [8.939, 2.819, 12.081], [6.264, 4.364, 6.153], [5.337, 5.852, 11.297], [9.776, 10.271, 9.483], [9.417, 6.186, 9.98], [4.898, 4.13, 8.825], [9.595, 1.697, 11.138], [6.743, 2.852, 5.704], [3.355, 4.049, 6.286], [8.761, 1.984, 13.495], [0.94, 9.397, 7.536], [4.732, 4.597, 5.598], [8.635, 9.6, 5.685], [7.662, 8.317, 9.583], [5.024, 9.568, 20.799], [3.686, 7.876, 18.943], [8.856, 7.764, 19.033], [6.349, 4.256, 18.861], [10.041, 4.309, 17.177], [7.793, 0.822, 22.559], [2.496, 9.566, 20.593], [1.253, 2.569, 22.181], [7.793, 7.824, 22.57], [1.951, 4.179, 14.65], [7.793, 4.317, 22.565], [5.35, 4.322, 22.607], [2.404, 9.708, 18.499], [5.35, 7.816, 22.61], [5.029, 2.571, 20.794], [6.401, 7.83, 18.666], [8.878, 0.815, 18.964], [8.894, 4.188, 18.908], [1.151, 4.61, 18.388], [5.993, 5.916, 17.091], [6.498, 2.569, 22.188], [10.272, 9.568, 20.802], [10.672, 5.046, 13.867], [3.707, 4.326, 18.911], [7.414, 2.5, 18.51], [5.351, 0.821, 22.61], [7.744, 6.077, 20.61], [6.497, 9.568, 22.191], [6.876, 3.827, 14.395], [1.204, 7.899, 18.038], [10.257, 0.849, 17.441], [1.248, 6.069, 22.184], [2.358, 2.598, 18.462], [2.901, 6.273, 14.962], [7.326, 0.976, 15.411], [3.91, 7.819, 21.079], [6.493, 6.07, 22.191], [1.286, 10.061, 16.615], [0.864, 2.518, 17.048], [9.157, 7.82, 21.092], [3.425, 6.27, 16.946], [7.743, 9.57, 20.606], [7.611, 6.08, 18.487], [5.027, 6.071, 20.791], [10.606, 4.323, 22.612], [8.794, 2.475, 16.962], [2.546, 7.822, 22.557], [3.562, 0.918, 18.906], [10.273, 6.072, 20.798], [2.23, 6.259, 18.538], [0.283, 8.235, 16.083], [3.785, 9.546, 16.977], [3.913, 4.32, 21.076], [6.501, 0.639, 18.195], [8.955, 5.982, 17.04], [2.5, 2.571, 20.593], [6.076, 2.783, 16.9], [2.547, 4.316, 22.55], [7.772, 9.378, 18.401], [3.915, 0.819, 21.076], [9.161, 4.321, 21.09], [10.606, 0.82, 22.61], [10.276, 2.573, 20.798], [1.252, 9.566, 22.183], [4.616, 7.634, 14.929], [9.164, 0.82, 21.088], [2.546, 0.817, 22.547], [9.314, 9.523, 17.021], [5.006, 7.747, 17.231], [2.497, 6.075, 20.597], [10.604, 7.817, 22.614], [7.749, 2.575, 20.604], [5.687, 8.839, 14.02], [2.064, 8.416, 11.906], [9.98, 0.117, 13.207], [7.366, 8.244, 14.118], [1.058, 1.922, 11.079], [9.883, 8.851, 14.304], [3.554, 2.98, 16.827], [2.39, 1.129, 14.905], [4.515, 2.642, 13.941], [3.064, 2.809, 15.044], [1.072, 0.759, 18.892], [5.77, 1.283, 11.753], [6.429, 9.208, 16.593], [5.954, 0.507, 16.366], [2.934, 9.96, 15.346], [4.81, 10.349, 14.829], [9.632, 3.898, 15.166], [0.881, 6.231, 15.732], [8.103, 2.698, 15.04], [4.478, 4.894, 14.984], [5.091, 4.275, 17.47]]}, "run_times": ["melt and quench of 2 cells with the learned potential PET-MAD, 64 runs (165 atoms): 2,270 to 5,485 s each on 4 vCPUs (AMD EPYC, Intel Xeon).", "r²SCAN relaxation, 128 runs (165 atoms): 124 to 843 s each on 16 vCPUs (AMD EPYC, Intel Xeon).", "HSE06 single point, 4 runs (165 atoms): 485 to 1,230 s each on 16 vCPUs (AMD EPYC, Intel Xeon)."]}